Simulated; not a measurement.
{"material": "amorphous PTaO₅ on 4H-SiC", "family": "amorphous insulators on GaN and silicon carbide", "design": {"channel": "4H-SiC", "host": "P", "guest": "Ta", "share": 0.5, "nitrogen": 0}, "what": "one periodic stack of amorphous PTaO₅ and 4H-SiC(0001), with two interfaces", "formula": "Ta14C120H24O82P14Si120", "method": "Quenched from the melt with the learned potential PET-MAD, and partly relaxed in r²SCAN with the channel's inner planes held. The barriers use this stack's line-up, HSE06 edges for the channel, and dielectric-dependent PBE0 edges for the vibrating glass. The channel is two mirrored halves, whose backs are capped with hydrogen and face each other across a gap.", "check_against_measurements": {"summary": "Barriers for holes were compared with 18 photoemission values from three groups, mostly of simple oxides on GaN. A change of insulator within one group's values was 0.63 eV off, against 1.03 eV for predicting no change, but among the metal oxides alone it was hardly better than predicting no change. Barriers for electrons failed the same check (1.6 eV off, no better than no change), and oxynitrides, the interface's own dipole and the other properties are unchecked.", "properties": {"barrier for holes": {"bar": "missed, with an error in a change of 0.63 eV, where 0.5 was allowed and predicting no change gives 1.03", "least_change_taken_as_resolved": "0.65 eV"}}, "failed": {"barrier for electrons": "an error in a change of 1.63 eV, against a bar of 0.50 and 1.60 for predicting no change"}}, "known_limit": "Against 12 measured cases on GaN and SiC, ten of this method's conduction edges were within about 0.8 eV, as often high as low. MgO's was about 3 eV too low, and that of an oxide of Al and Ti 1.5 eV too high. So a change in the barrier for electrons between insulators was no better than predicting none.", "caveats": ["By our own rule, a cell is partly crystallised if its cations' strongest Bragg peak is over half a perfect crystal's. Glassy ones have 0.15 to 0.4 of it, and some lie between.", "The hybrid's gaps of these glasses can miss those of real films by about 2 eV either way. Silica's is 9.9 eV against a measured 8.9 (Afanas'ev and Stesmans, 2000), and MgO's barriers on GaN are 2.3 eV for holes and 0.1 for electrons, against a measured 1.2 and 2.8 (Supardan and colleagues, 2019)."], "quench_ps": 13.8, "partly_crystallised": false, "strongest_bragg_peak_of_the_cations": 0.259, "barriers_ev": {"electrons": 1.618, "holes": 1.65}, "r2scan_gap_at_one_k_point_ev": 1.56, "largest_force_left_ev_angstrom": 0.093, "structure_from_learned_potential": {"lattice_angstrom": [[9.228, 5.328, 0.0], [-9.228, 5.328, 0.0], [0.0, 0.0, 46.128]], "sites_fractional": [["Si", 0.0052, 0.5046, 0.5929], ["Si", 0.1712, 0.835, 0.5927], ["Si", 0.0041, 0.0054, 0.5925], ["Si", 0.1674, 0.3347, 0.591], ["Si", 0.3344, 0.6734, 0.5937], ["Si", 0.3322, 0.1693, 0.5932], ["Si", 0.5063, 0.506, 0.5933], ["Si", 0.6709, 0.8311, 0.5937], ["Si", 0.4996, 0.9997, 0.5941], ["Si", 0.6754, 0.3363, 0.596], ["Si", 0.8328, 0.6659, 0.592], ["Si", 0.8371, 0.1741, 0.5956], ["C", 0.17, 0.6702, 0.5789], ["C", 0.3355, 0.0045, 0.5802], ["C", 0.1688, 0.1687, 0.5783], ["C", 0.3365, 0.5048, 0.5816], ["C", 0.5049, 0.8354, 0.5808], ["C", 0.5035, 0.3353, 0.5825], ["C", 0.6687, 0.668, 0.5783], ["C", 0.835, 0.0029, 0.5819], ["C", 0.6669, 0.1667, 0.5815], ["C", 0.836, 0.5017, 0.5798], ["C", 0.0024, 0.8357, 0.5814], ["C", 0.0023, 0.3359, 0.5794], ["Si", 0.1671, 0.6671, 0.5388], ["Si", 0.334, 0.0011, 0.5392], ["Si", 0.1668, 0.1666, 0.5383], ["Si", 0.334, 0.5015, 0.5395], ["Si", 0.5011, 0.8338, 0.5395], ["Si", 0.5011, 0.3336, 0.54], ["Si", 0.6666, 0.6667, 0.5384], ["Si", 0.8332, 0.0008, 0.5399], ["Si", 0.6666, 0.1666, 0.5401], ["Si", 0.8333, 0.4998, 0.5393], ["Si", 0.0005, 0.8336, 0.5394], ["Si", 0.9998, 0.3334, 0.539], ["C", 0.1667, 0.5, 0.526], ["C", 0.3333, 0.8333, 0.526], ["C", 0.1667, 1.0, 0.526], ["C", 0.3333, 0.3333, 0.526], ["C", 0.5, 0.6667, 0.526], ["C", 0.5, 0.1667, 0.526], ["C", 0.6667, 0.5, 0.526], ["C", 0.8333, 0.8333, 0.526], ["C", 0.6667, 1.0, 0.526], ["C", 0.8333, 0.3333, 0.526], ["C", 0.0, 0.6667, 0.526], ["C", 0.0, 0.1667, 0.526], ["Si", 0.1667, 0.5, 0.4849], ["Si", 0.3333, 0.8333, 0.4849], ["Si", 0.1667, 1.0, 0.4849], ["Si", 0.3333, 0.3333, 0.4849], ["Si", 0.5, 0.6667, 0.4849], ["Si", 0.5, 0.1667, 0.4849], ["Si", 0.6667, 0.5, 0.4849], ["Si", 0.8333, 0.8333, 0.4849], ["Si", 0.6667, 1.0, 0.4849], ["Si", 0.8333, 0.3333, 0.4849], ["Si", 0.0, 0.6667, 0.4849], ["Si", 0.0, 0.1667, 0.4849], ["C", 0.1667, 0.6667, 0.4712], ["C", 0.3333, 0.0, 0.4712], ["C", 0.1667, 0.1667, 0.4712], ["C", 0.3333, 0.5, 0.4712], ["C", 0.5, 0.8333, 0.4712], ["C", 0.5, 0.3333, 0.4712], ["C", 0.6667, 0.6667, 0.4712], ["C", 0.8333, 0.0, 0.4712], ["C", 0.6667, 0.1667, 0.4712], ["C", 0.8333, 0.5, 0.4712], ["C", 0.0, 0.8333, 0.4712], ["C", 0.0, 0.3333, 0.4712], ["Si", 0.1667, 0.6667, 0.4303], ["Si", 0.3333, 0.0, 0.4303], ["Si", 0.1667, 0.1667, 0.4303], ["Si", 0.3333, 0.5, 0.4303], ["Si", 0.5, 0.8333, 0.4303], ["Si", 0.5, 0.3333, 0.4303], ["Si", 0.6667, 0.6667, 0.4303], ["Si", 0.8333, 0.0, 0.4303], ["Si", 0.6667, 0.1667, 0.4303], ["Si", 0.8333, 0.5, 0.4303], ["Si", 0.0, 0.8333, 0.4303], ["Si", 0.0, 0.3333, 0.4303], ["C", 1.0, 0.5, 0.4168], ["C", 0.1667, 0.8333, 0.4168], ["C", 0.0, 0.0, 0.4168], ["C", 0.1667, 0.3333, 0.4168], ["C", 0.3333, 0.6667, 0.4168], ["C", 0.3333, 0.1667, 0.4168], ["C", 0.5, 0.5, 0.4168], ["C", 0.6667, 0.8333, 0.4168], ["C", 0.5, 1.0, 0.4168], ["C", 0.6667, 0.3333, 0.4168], ["C", 0.8333, 0.6667, 0.4168], ["C", 0.8333, 0.1667, 0.4168], ["Si", 1.0, 0.5, 0.3758], ["Si", 0.1667, 0.8333, 0.3758], ["Si", 0.0, 0.0, 0.3758], ["Si", 0.1667, 0.3333, 0.3758], ["Si", 0.3333, 0.6667, 0.3758], ["Si", 0.3333, 0.1667, 0.3758], ["Si", 0.5, 0.5, 0.3758], ["Si", 0.6667, 0.8333, 0.3758], ["Si", 0.5, 1.0, 0.3758], ["Si", 0.6667, 0.3333, 0.3758], ["Si", 0.8333, 0.6667, 0.3758], ["Si", 0.8333, 0.1667, 0.3758], ["C", 0.1667, 0.6667, 0.3621], ["C", 0.3333, 0.0, 0.3621], ["C", 0.1667, 0.1667, 0.3621], ["C", 0.3333, 0.5, 0.3621], ["C", 0.5, 0.8333, 0.3621], ["C", 0.5, 0.3333, 0.3621], ["C", 0.6667, 0.6667, 0.3621], ["C", 0.8333, 0.0, 0.3621], ["C", 0.6667, 0.1667, 0.3621], ["C", 0.8333, 0.5, 0.3621], ["C", 0.0, 0.8333, 0.3621], ["C", 0.0, 0.3333, 0.3621], ["H", 0.1667, 0.6667, 0.3389], ["H", 0.3333, 0.0, 0.3389], ["H", 0.1667, 0.1667, 0.3389], ["H", 0.3333, 0.5, 0.3389], ["H", 0.5, 0.8333, 0.3389], ["H", 0.5, 0.3333, 0.3389], ["H", 0.6667, 0.6667, 0.3389], ["H", 0.8333, 0.0, 0.3389], ["H", 0.6667, 0.1667, 0.3389], ["H", 0.8333, 0.5, 0.3389], ["H", 0.0, 0.8333, 0.3389], ["H", 0.0, 0.3333, 0.3389], ["Si", 0.0047, 0.5082, 0.9982], ["Si", 0.1673, 0.8457, 0.9982], ["Si", 0.9983, 0.0058, 0.0017], ["Si", 0.1666, 0.3429, 0.9984], ["Si", 0.3352, 0.6725, 0.0], ["Si", 0.3289, 0.1712, 0.999], ["Si", 0.5017, 0.5068, 0.9989], ["Si", 0.6623, 0.8331, 0.999], ["Si", 0.4966, 0.0008, 0.0037], ["Si", 0.6625, 0.3332, 0.0001], ["Si", 0.8371, 0.6741, 0.9995], ["Si", 0.8286, 0.1681, 0.9997], ["C", 0.1679, 0.6756, 0.0125], ["C", 0.3318, 0.0067, 0.014], ["C", 0.1657, 0.1746, 0.0135], ["C", 0.3344, 0.5045, 0.0134], ["C", 0.5, 0.8352, 0.0146], ["C", 0.4982, 0.3373, 0.0123], ["C", 0.6686, 0.6705, 0.0132], ["C", 0.8287, 0.0019, 0.013], ["C", 0.6658, 0.1702, 0.0147], ["C", 0.833, 0.5026, 0.0116], ["C", 0.0003, 0.8386, 0.0141], ["C", 0.997, 0.3366, 0.0124], ["Si", 0.1669, 0.6686, 0.0539], ["Si", 0.3322, 0.0009, 0.0547], ["Si", 0.167, 0.1687, 0.0543], ["Si", 0.3335, 0.5004, 0.0542], ["Si", 0.4999, 0.8328, 0.055], ["Si", 0.4993, 0.3339, 0.054], ["Si", 0.6671, 0.6675, 0.0542], ["Si", 0.832, 0.0001, 0.0543], ["Si", 0.6671, 0.1677, 0.0551], ["Si", 0.8335, 0.5005, 0.0538], ["Si", 0.0002, 0.8338, 0.0546], ["Si", 0.9996, 0.3339, 0.0539], ["C", 0.1667, 0.5, 0.0681], ["C", 0.3333, 0.8333, 0.0681], ["C", 0.1667, 1.0, 0.0681], ["C", 0.3333, 0.3333, 0.0681], ["C", 0.5, 0.6667, 0.0681], ["C", 0.5, 0.1667, 0.0681], ["C", 0.6667, 0.5, 0.0681], ["C", 0.8333, 0.8333, 0.0681], ["C", 0.6667, 1.0, 0.0681], ["C", 0.8333, 0.3333, 0.0681], ["C", 0.0, 0.6667, 0.0681], ["C", 0.0, 0.1667, 0.0681], ["Si", 0.1667, 0.5, 0.1092], ["Si", 0.3333, 0.8333, 0.1092], ["Si", 0.1667, 1.0, 0.1092], ["Si", 0.3333, 0.3333, 0.1092], ["Si", 0.5, 0.6667, 0.1092], ["Si", 0.5, 0.1667, 0.1092], ["Si", 0.6667, 0.5, 0.1092], ["Si", 0.8333, 0.8333, 0.1092], ["Si", 0.6667, 1.0, 0.1092], ["Si", 0.8333, 0.3333, 0.1092], ["Si", 0.0, 0.6667, 0.1092], ["Si", 0.0, 0.1667, 0.1092], ["C", 0.1667, 0.6667, 0.1228], ["C", 0.3333, 0.0, 0.1228], ["C", 0.1667, 0.1667, 0.1228], ["C", 0.3333, 0.5, 0.1228], ["C", 0.5, 0.8333, 0.1228], ["C", 0.5, 0.3333, 0.1228], ["C", 0.6667, 0.6667, 0.1228], ["C", 0.8333, 0.0, 0.1228], ["C", 0.6667, 0.1667, 0.1228], ["C", 0.8333, 0.5, 0.1228], ["C", 0.0, 0.8333, 0.1228], ["C", 0.0, 0.3333, 0.1228], ["Si", 0.1667, 0.6667, 0.1638], ["Si", 0.3333, 0.0, 0.1638], ["Si", 0.1667, 0.1667, 0.1638], ["Si", 0.3333, 0.5, 0.1638], ["Si", 0.5, 0.8333, 0.1638], ["Si", 0.5, 0.3333, 0.1638], ["Si", 0.6667, 0.6667, 0.1638], ["Si", 0.8333, 0.0, 0.1638], ["Si", 0.6667, 0.1667, 0.1638], ["Si", 0.8333, 0.5, 0.1638], ["Si", 0.0, 0.8333, 0.1638], ["Si", 0.0, 0.3333, 0.1638], ["C", 1.0, 0.5, 0.1773], ["C", 0.1667, 0.8333, 0.1773], ["C", 0.0, 0.0, 0.1773], ["C", 0.1667, 0.3333, 0.1773], ["C", 0.3333, 0.6667, 0.1773], ["C", 0.3333, 0.1667, 0.1773], ["C", 0.5, 0.5, 0.1773], ["C", 0.6667, 0.8333, 0.1773], ["C", 0.5, 1.0, 0.1773], ["C", 0.6667, 0.3333, 0.1773], ["C", 0.8333, 0.6667, 0.1773], ["C", 0.8333, 0.1667, 0.1773], ["Si", 1.0, 0.5, 0.2183], ["Si", 0.1667, 0.8333, 0.2183], ["Si", 0.0, 0.0, 0.2183], ["Si", 0.1667, 0.3333, 0.2183], ["Si", 0.3333, 0.6667, 0.2183], ["Si", 0.3333, 0.1667, 0.2183], ["Si", 0.5, 0.5, 0.2183], ["Si", 0.6667, 0.8333, 0.2183], ["Si", 0.5, 1.0, 0.2183], ["Si", 0.6667, 0.3333, 0.2183], ["Si", 0.8333, 0.6667, 0.2183], ["Si", 0.8333, 0.1667, 0.2183], ["C", 0.1667, 0.6667, 0.232], ["C", 0.3333, 0.0, 0.232], ["C", 0.1667, 0.1667, 0.232], ["C", 0.3333, 0.5, 0.232], ["C", 0.5, 0.8333, 0.232], ["C", 0.5, 0.3333, 0.232], ["C", 0.6667, 0.6667, 0.232], ["C", 0.8333, 0.0, 0.232], ["C", 0.6667, 0.1667, 0.232], ["C", 0.8333, 0.5, 0.232], ["C", 0.0, 0.8333, 0.232], ["C", 0.0, 0.3333, 0.232], ["H", 0.1667, 0.6667, 0.2552], ["H", 0.3333, 0.0, 0.2552], ["H", 0.1667, 0.1667, 0.2552], ["H", 0.3333, 0.5, 0.2552], ["H", 0.5, 0.8333, 0.2552], ["H", 0.5, 0.3333, 0.2552], ["H", 0.6667, 0.6667, 0.2552], ["H", 0.8333, 0.0, 0.2552], ["H", 0.6667, 0.1667, 0.2552], ["H", 0.8333, 0.5, 0.2552], ["H", 0.0, 0.8333, 0.2552], ["H", 0.0, 0.3333, 0.2552], ["O", 0.5739, 0.6215, 0.7906], ["O", 0.0325, 0.5233, 0.9633], ["O", 0.2656, 0.738, 0.9145], ["Ta", 0.5433, 0.6653, 0.9339], ["P", 0.3268, 0.8343, 0.644], ["P", 0.5391, 0.4691, 0.8717], ["O", 0.0019, 0.0138, 0.9666], ["P", 0.5062, 0.2511, 0.781], ["O", 0.7839, 0.8067, 0.8364], ["O", 0.0448, 0.2229, 0.717], ["O", 0.911, 0.0838, 0.8079], ["Ta", 0.7483, 0.5341, 0.7081], ["O", 0.1348, 0.1669, 0.8641], ["O", 0.8562, 0.7436, 0.7241], ["O", 0.8457, 0.7804, 0.7772], ["O", 0.8495, 0.2015, 0.6298], ["O", 0.3104, 0.8595, 0.8148], ["O", 0.6111, 0.4991, 0.8424], ["O", 0.2914, 0.4253, 0.6988], ["O", 0.7981, 0.1549, 0.9633], ["Ta", 0.5716, 0.8649, 0.7111], ["O", 0.1669, 0.3702, 0.9634], ["O", 0.6172, 0.4123, 0.7843], ["O", 0.3728, 0.2655, 0.7704], ["O", 0.7975, 0.0042, 0.7011], ["O", 0.6738, 0.8093, 0.7423], ["O", 0.1941, 0.8366, 0.6279], ["O", 0.7293, 0.6971, 0.9215], ["O", 0.9985, 0.325, 0.8497], ["O", 0.2994, 0.17, 0.6298], ["P", 0.1406, 0.3278, 0.6917], ["O", 0.2394, 0.6885, 0.7744], ["O", 0.3481, 0.5297, 0.9218], ["P", 0.2839, 0.7039, 0.8077], ["O", 0.8566, 0.6866, 0.9643], ["O", 0.8093, 0.6639, 0.6274], ["P", 0.2715, 0.1627, 0.8728], ["O", 0.8842, 0.5974, 0.8191], ["O", 0.1722, 0.3126, 0.6266], ["O", 0.6857, 0.6429, 0.6741], ["O", 0.394, 0.7364, 0.7316], ["O", 0.9946, 0.8486, 0.9212], ["O", 0.5328, 0.5885, 0.8859], ["Ta", 0.6701, 0.2296, 0.721], ["O", 0.3062, 0.1639, 0.9635], ["O", 0.8274, 0.4289, 0.8671], ["O", 0.859, 0.5213, 0.6764], ["O", 0.6122, 0.4043, 0.893], ["O", 0.0549, 0.3712, 0.6724], ["O", 0.4018, 0.6799, 0.8157], ["O", 0.313, 0.835, 0.675], ["O", 0.4086, 0.885, 0.8713], ["O", 0.3306, 0.7004, 0.629], ["O", 0.3117, 0.5075, 0.7586], ["O", 0.5967, 0.331, 0.6998], ["O", 0.5308, 0.8182, 0.9113], ["P", 0.6909, 0.3205, 0.8829], ["O", 0.8858, 0.5791, 0.9171], ["O", 0.8144, 0.1657, 0.7423], ["Ta", 0.4733, 0.479, 0.7641], ["O", 0.6436, 0.8158, 0.9638], ["O", 0.3858, 0.3289, 0.8673], ["Ta", 0.8264, 0.1391, 0.8321], ["O", 0.5494, 0.1822, 0.7569], ["Ta", 0.6361, 0.1455, 0.9446], ["P", 0.4135, 0.8585, 0.9046], ["O", 0.1369, 0.596, 0.8223], ["P", 0.8888, 0.0986, 0.726], ["Ta", 0.8696, 0.3686, 0.656], ["O", 0.6164, 0.0205, 0.826], ["O", 0.7299, 0.2641, 0.9096], ["P", 0.8226, 0.8252, 0.7477], ["O", 0.4719, 0.1592, 0.8079], ["O", 0.03, 0.0357, 0.6286], ["P", 0.6757, 0.6622, 0.6429], ["O", 0.2736, 0.1147, 0.9037], ["O", 0.7051, 0.3448, 0.6305], ["O", 0.9319, 0.9985, 0.7445], ["O", 0.057, 0.136, 0.9186], ["O", 0.8061, 0.441, 0.7335], ["O", 0.8288, 0.3068, 0.8096], ["O", 0.5914, 0.1984, 0.8631], ["Ta", 0.9411, 0.466, 0.8321], ["O", 0.534, 0.5328, 0.629], ["O", 0.4659, 0.9709, 0.6294], ["Ta", 0.7434, 0.6625, 0.814], ["Ta", 0.0154, 0.2212, 0.8882], ["O", 0.8332, 0.0875, 0.8743], ["P", 0.259, 0.6119, 0.7462], ["Ta", 0.1826, 0.5253, 0.9378], ["O", 0.5426, 0.788, 0.6772], ["Ta", 0.4491, 0.016, 0.8386], ["O", 0.5774, 0.5246, 0.7309], ["O", 0.1463, 0.1862, 0.6727], ["O", 0.5153, 0.5246, 0.9636], ["O", 0.2988, 0.0703, 0.8519], ["O", 0.6813, 0.8023, 0.6294], ["O", 0.1668, 0.881, 0.9637], ["P", 0.163, 0.1759, 0.6407], ["O", 0.1268, 0.5396, 0.729], ["O", 0.4979, 0.9996, 0.9684], ["O", 0.0108, 0.5068, 0.6274], ["O", 0.0582, 0.3964, 0.9075], ["P", 0.87, 0.6952, 0.9302], ["O", 0.3423, 0.671, 0.9649], ["O", 0.5516, 0.0319, 0.7101], ["Ta", 0.1411, 0.0258, 0.9399], ["O", 0.4793, 0.0163, 0.9163], ["O", 0.6437, 0.3028, 0.964], ["O", 0.7847, 0.2453, 0.6874]]}, "structure_after_r2scan": {"lattice_angstrom": [[9.228, 5.328, 0.0], [-9.228, 5.328, 0.0], [0.0, 0.0, 46.128]], "sites_fractional": [["Si", 0.0036, 0.5002, 0.5937], ["Si", 0.1693, 0.8316, 0.593], ["Si", 0.0025, 0.0016, 0.5926], ["Si", 0.1662, 0.3315, 0.5915], ["Si", 0.3327, 0.6699, 0.594], ["Si", 0.3316, 0.1659, 0.5933], ["Si", 0.5048, 0.5024, 0.5936], ["Si", 0.6701, 0.8275, 0.5944], ["Si", 0.4983, 0.9964, 0.5945], ["Si", 0.6739, 0.3322, 0.5963], ["Si", 0.8317, 0.6624, 0.5925], ["Si", 0.8353, 0.1688, 0.5954], ["C", 0.1679, 0.6665, 0.5793], ["C", 0.3343, 0.0012, 0.5803], ["C", 0.1679, 0.166, 0.5784], ["C", 0.3352, 0.5018, 0.5818], ["C", 0.5041, 0.8324, 0.5812], ["C", 0.5026, 0.3325, 0.5826], ["C", 0.6678, 0.665, 0.5786], ["C", 0.8337, 0.9989, 0.5818], ["C", 0.6654, 0.1631, 0.5815], ["C", 0.8352, 0.4987, 0.5802], ["C", 0.0011, 0.8325, 0.5815], ["C", 0.0013, 0.3325, 0.5797], ["Si", 0.1666, 0.6663, 0.5391], ["Si", 0.3339, 0.0007, 0.5394], ["Si", 0.1666, 0.1662, 0.5384], ["Si", 0.3337, 0.501, 0.5397], ["Si", 0.5012, 0.8334, 0.5398], ["Si", 0.501, 0.333, 0.5402], ["Si", 0.6665, 0.6663, 0.5387], ["Si", 0.8328, 0.9999, 0.5399], ["Si", 0.6662, 0.1659, 0.5402], ["Si", 0.8333, 0.4993, 0.5396], ["Si", 0.0002, 0.8329, 0.5395], ["Si", 0.9998, 0.333, 0.5393], ["C", 0.1667, 0.5, 0.526], ["C", 0.3333, 0.8333, 0.526], ["C", 0.1667, 1.0, 0.526], ["C", 0.3333, 0.3333, 0.526], ["C", 0.5, 0.6667, 0.526], ["C", 0.5, 0.1667, 0.526], ["C", 0.6667, 0.5, 0.526], ["C", 0.8333, 0.8333, 0.526], ["C", 0.6667, 1.0, 0.526], ["C", 0.8333, 0.3333, 0.526], ["C", 0.0, 0.6667, 0.526], ["C", 0.0, 0.1667, 0.526], ["Si", 0.1667, 0.5, 0.4849], ["Si", 0.3333, 0.8333, 0.4849], ["Si", 0.1667, 1.0, 0.4849], ["Si", 0.3333, 0.3333, 0.4849], ["Si", 0.5, 0.6667, 0.4849], ["Si", 0.5, 0.1667, 0.4849], ["Si", 0.6667, 0.5, 0.4849], ["Si", 0.8333, 0.8333, 0.4849], ["Si", 0.6667, 1.0, 0.4849], ["Si", 0.8333, 0.3333, 0.4849], ["Si", 0.0, 0.6667, 0.4849], ["Si", 0.0, 0.1667, 0.4849], ["C", 0.1667, 0.6667, 0.4712], ["C", 0.3333, 0.0, 0.4712], ["C", 0.1667, 0.1667, 0.4712], ["C", 0.3333, 0.5, 0.4712], ["C", 0.5, 0.8333, 0.4712], ["C", 0.5, 0.3333, 0.4712], ["C", 0.6667, 0.6667, 0.4712], ["C", 0.8333, 0.0, 0.4712], ["C", 0.6667, 0.1667, 0.4712], ["C", 0.8333, 0.5, 0.4712], ["C", 0.0, 0.8333, 0.4712], ["C", 0.0, 0.3333, 0.4712], ["Si", 0.1667, 0.6667, 0.4303], ["Si", 0.3333, 0.0, 0.4303], ["Si", 0.1667, 0.1667, 0.4303], ["Si", 0.3333, 0.5, 0.4303], ["Si", 0.5, 0.8333, 0.4303], ["Si", 0.5, 0.3333, 0.4303], ["Si", 0.6667, 0.6667, 0.4303], ["Si", 0.8333, 0.0, 0.4303], ["Si", 0.6667, 0.1667, 0.4303], ["Si", 0.8333, 0.5, 0.4303], ["Si", 0.0, 0.8333, 0.4303], ["Si", 0.0, 0.3333, 0.4303], ["C", 1.0, 0.5, 0.4168], ["C", 0.1667, 0.8333, 0.4168], ["C", 0.0, 0.0, 0.4168], ["C", 0.1667, 0.3333, 0.4168], ["C", 0.3333, 0.6667, 0.4168], ["C", 0.3333, 0.1667, 0.4168], ["C", 0.5, 0.5, 0.4168], ["C", 0.6667, 0.8333, 0.4168], ["C", 0.5, 1.0, 0.4168], ["C", 0.6667, 0.3333, 0.4168], ["C", 0.8333, 0.6667, 0.4168], ["C", 0.8333, 0.1667, 0.4168], ["Si", 1.0, 0.5, 0.3758], ["Si", 0.1667, 0.8333, 0.3758], ["Si", 0.0, 0.0, 0.3758], ["Si", 0.1667, 0.3333, 0.3758], ["Si", 0.3333, 0.6667, 0.3758], ["Si", 0.3333, 0.1667, 0.3758], ["Si", 0.5, 0.5, 0.3758], ["Si", 0.6667, 0.8333, 0.3758], ["Si", 0.5, 1.0, 0.3758], ["Si", 0.6667, 0.3333, 0.3758], ["Si", 0.8333, 0.6667, 0.3758], ["Si", 0.8333, 0.1667, 0.3758], ["C", 0.1667, 0.6667, 0.3621], ["C", 0.3333, 0.0, 0.3621], ["C", 0.1667, 0.1667, 0.3621], ["C", 0.3333, 0.5, 0.3621], ["C", 0.5, 0.8333, 0.3621], ["C", 0.5, 0.3333, 0.3621], ["C", 0.6667, 0.6667, 0.3621], ["C", 0.8333, 0.0, 0.3621], ["C", 0.6667, 0.1667, 0.3621], ["C", 0.8333, 0.5, 0.3621], ["C", 0.0, 0.8333, 0.3621], ["C", 0.0, 0.3333, 0.3621], ["H", 0.1667, 0.6667, 0.3389], ["H", 0.3333, 0.0, 0.3389], ["H", 0.1667, 0.1667, 0.3389], ["H", 0.3333, 0.5, 0.3389], ["H", 0.5, 0.8333, 0.3389], ["H", 0.5, 0.3333, 0.3389], ["H", 0.6667, 0.6667, 0.3389], ["H", 0.8333, 0.0, 0.3389], ["H", 0.6667, 0.1667, 0.3389], ["H", 0.8333, 0.5, 0.3389], ["H", 0.0, 0.8333, 0.3389], ["H", 0.0, 0.3333, 0.3389], ["Si", 0.0037, 0.5035, 0.9987], ["Si", 0.1664, 0.8402, 0.9993], ["Si", 0.9972, 0.0008, 0.002], ["Si", 0.1657, 0.3378, 0.9991], ["Si", 0.3334, 0.6677, 0.0004], ["Si", 0.3276, 0.1662, 0.9995], ["Si", 0.5007, 0.5024, 0.9997], ["Si", 0.6611, 0.8285, 0.9994], ["Si", 0.496, 0.9969, 0.0039], ["Si", 0.6614, 0.329, 0.0003], ["Si", 0.8361, 0.6692, 0.0001], ["Si", 0.8282, 0.1643, 0.0002], ["C", 0.1667, 0.6713, 0.013], ["C", 0.3315, 0.0027, 0.0144], ["C", 0.1645, 0.1702, 0.0137], ["C", 0.3334, 0.5005, 0.0138], ["C", 0.4987, 0.8314, 0.0148], ["C", 0.497, 0.3331, 0.0125], ["C", 0.6681, 0.6666, 0.0136], ["C", 0.8281, 0.9981, 0.0131], ["C", 0.6651, 0.1667, 0.015], ["C", 0.8321, 0.4984, 0.0118], ["C", 0.999, 0.8343, 0.0145], ["C", 0.9965, 0.3328, 0.0127], ["Si", 0.1667, 0.6679, 0.054], ["Si", 0.3323, 0.0003, 0.0548], ["Si", 0.1667, 0.168, 0.0544], ["Si", 0.3333, 0.4998, 0.0543], ["Si", 0.4997, 0.8322, 0.055], ["Si", 0.4991, 0.3331, 0.0541], ["Si", 0.667, 0.6669, 0.0543], ["Si", 0.8318, 0.9993, 0.0544], ["Si", 0.667, 0.1672, 0.0552], ["Si", 0.8332, 0.4994, 0.0538], ["Si", 0.9999, 0.8332, 0.0547], ["Si", 0.9993, 0.333, 0.054], ["C", 0.1667, 0.5, 0.0681], ["C", 0.3333, 0.8333, 0.0681], ["C", 0.1667, 1.0, 0.0681], ["C", 0.3333, 0.3333, 0.0681], ["C", 0.5, 0.6667, 0.0681], ["C", 0.5, 0.1667, 0.0681], ["C", 0.6667, 0.5, 0.0681], ["C", 0.8333, 0.8333, 0.0681], ["C", 0.6667, 1.0, 0.0681], ["C", 0.8333, 0.3333, 0.0681], ["C", 0.0, 0.6667, 0.0681], ["C", 0.0, 0.1667, 0.0681], ["Si", 0.1667, 0.5, 0.1092], ["Si", 0.3333, 0.8333, 0.1092], ["Si", 0.1667, 1.0, 0.1092], ["Si", 0.3333, 0.3333, 0.1092], ["Si", 0.5, 0.6667, 0.1092], ["Si", 0.5, 0.1667, 0.1092], ["Si", 0.6667, 0.5, 0.1092], ["Si", 0.8333, 0.8333, 0.1092], ["Si", 0.6667, 1.0, 0.1092], ["Si", 0.8333, 0.3333, 0.1092], ["Si", 0.0, 0.6667, 0.1092], ["Si", 0.0, 0.1667, 0.1092], ["C", 0.1667, 0.6667, 0.1228], ["C", 0.3333, 0.0, 0.1228], ["C", 0.1667, 0.1667, 0.1228], ["C", 0.3333, 0.5, 0.1228], ["C", 0.5, 0.8333, 0.1228], ["C", 0.5, 0.3333, 0.1228], ["C", 0.6667, 0.6667, 0.1228], ["C", 0.8333, 0.0, 0.1228], ["C", 0.6667, 0.1667, 0.1228], ["C", 0.8333, 0.5, 0.1228], ["C", 0.0, 0.8333, 0.1228], ["C", 0.0, 0.3333, 0.1228], ["Si", 0.1667, 0.6667, 0.1638], ["Si", 0.3333, 0.0, 0.1638], ["Si", 0.1667, 0.1667, 0.1638], ["Si", 0.3333, 0.5, 0.1638], ["Si", 0.5, 0.8333, 0.1638], ["Si", 0.5, 0.3333, 0.1638], ["Si", 0.6667, 0.6667, 0.1638], ["Si", 0.8333, 0.0, 0.1638], ["Si", 0.6667, 0.1667, 0.1638], ["Si", 0.8333, 0.5, 0.1638], ["Si", 0.0, 0.8333, 0.1638], ["Si", 0.0, 0.3333, 0.1638], ["C", 1.0, 0.5, 0.1773], ["C", 0.1667, 0.8333, 0.1773], ["C", 0.0, 0.0, 0.1773], ["C", 0.1667, 0.3333, 0.1773], ["C", 0.3333, 0.6667, 0.1773], ["C", 0.3333, 0.1667, 0.1773], ["C", 0.5, 0.5, 0.1773], ["C", 0.6667, 0.8333, 0.1773], ["C", 0.5, 1.0, 0.1773], ["C", 0.6667, 0.3333, 0.1773], ["C", 0.8333, 0.6667, 0.1773], ["C", 0.8333, 0.1667, 0.1773], ["Si", 1.0, 0.5, 0.2183], ["Si", 0.1667, 0.8333, 0.2183], ["Si", 0.0, 0.0, 0.2183], ["Si", 0.1667, 0.3333, 0.2183], ["Si", 0.3333, 0.6667, 0.2183], ["Si", 0.3333, 0.1667, 0.2183], ["Si", 0.5, 0.5, 0.2183], ["Si", 0.6667, 0.8333, 0.2183], ["Si", 0.5, 1.0, 0.2183], ["Si", 0.6667, 0.3333, 0.2183], ["Si", 0.8333, 0.6667, 0.2183], ["Si", 0.8333, 0.1667, 0.2183], ["C", 0.1667, 0.6667, 0.232], ["C", 0.3333, 0.0, 0.232], ["C", 0.1667, 0.1667, 0.232], ["C", 0.3333, 0.5, 0.232], ["C", 0.5, 0.8333, 0.232], ["C", 0.5, 0.3333, 0.232], ["C", 0.6667, 0.6667, 0.232], ["C", 0.8333, 0.0, 0.232], ["C", 0.6667, 0.1667, 0.232], ["C", 0.8333, 0.5, 0.232], ["C", 0.0, 0.8333, 0.232], ["C", 0.0, 0.3333, 0.232], ["H", 0.1667, 0.6667, 0.2552], ["H", 0.3333, 0.0, 0.2552], ["H", 0.1667, 0.1667, 0.2552], ["H", 0.3333, 0.5, 0.2552], ["H", 0.5, 0.8333, 0.2552], ["H", 0.5, 0.3333, 0.2552], ["H", 0.6667, 0.6667, 0.2552], ["H", 0.8333, 0.0, 0.2552], ["H", 0.6667, 0.1667, 0.2552], ["H", 0.8333, 0.5, 0.2552], ["H", 0.0, 0.8333, 0.2552], ["H", 0.0, 0.3333, 0.2552], ["O", 0.5604, 0.5927, 0.7919], ["O", 0.0324, 0.5143, 0.9638], ["O", 0.2626, 0.7279, 0.9156], ["Ta", 0.544, 0.6561, 0.9345], ["P", 0.3237, 0.8298, 0.644], ["P", 0.5377, 0.4507, 0.8727], ["O", 0.0006, 0.0041, 0.9669], ["P", 0.4985, 0.225, 0.781], ["O", 0.7826, 0.7754, 0.8382], ["O", 0.0296, 0.1907, 0.7162], ["O", 0.9029, 0.0504, 0.8095], ["Ta", 0.7352, 0.5068, 0.7088], ["O", 0.1313, 0.1496, 0.8647], ["O", 0.8451, 0.715, 0.7249], ["O", 0.8314, 0.7579, 0.7775], ["O", 0.8454, 0.1882, 0.6298], ["O", 0.2987, 0.8332, 0.8174], ["O", 0.6042, 0.4748, 0.8429], ["O", 0.276, 0.4036, 0.7027], ["O", 0.7973, 0.1506, 0.964], ["Ta", 0.5562, 0.8326, 0.7096], ["O", 0.1661, 0.3605, 0.964], ["O", 0.608, 0.386, 0.785], ["O", 0.3638, 0.2375, 0.771], ["O", 0.7822, 0.9732, 0.7003], ["O", 0.658, 0.7793, 0.7416], ["O", 0.1911, 0.8329, 0.6284], ["O", 0.7311, 0.6893, 0.9226], ["O", 0.9901, 0.3019, 0.8493], ["O", 0.2994, 0.1649, 0.6299], ["P", 0.13, 0.3056, 0.6927], ["O", 0.2641, 0.6886, 0.7748], ["O", 0.3484, 0.5219, 0.9224], ["P", 0.2816, 0.6829, 0.8089], ["O", 0.858, 0.6782, 0.965], ["O", 0.8076, 0.6572, 0.628], ["P", 0.2688, 0.1481, 0.8737], ["O", 0.8748, 0.5694, 0.8179], ["O", 0.171, 0.3073, 0.6273], ["O", 0.6827, 0.6316, 0.6744], ["O", 0.3786, 0.6972, 0.729], ["O", 0.9963, 0.8331, 0.9217], ["O", 0.537, 0.5718, 0.8874], ["Ta", 0.6567, 0.2012, 0.7203], ["O", 0.303, 0.1546, 0.9642], ["O", 0.8278, 0.4149, 0.8664], ["O", 0.852, 0.5004, 0.6774], ["O", 0.6097, 0.381, 0.893], ["O", 0.0461, 0.3523, 0.6738], ["O", 0.3943, 0.6572, 0.82], ["O", 0.3094, 0.8293, 0.6751], ["O", 0.4054, 0.8709, 0.8724], ["O", 0.327, 0.6959, 0.6293], ["O", 0.3014, 0.4828, 0.7611], ["O", 0.5831, 0.3054, 0.7], ["O", 0.5286, 0.8092, 0.9125], ["P", 0.693, 0.3027, 0.8821], ["O", 0.8779, 0.5605, 0.9186], ["O", 0.8007, 0.1368, 0.7415], ["Ta", 0.4625, 0.4516, 0.7651], ["O", 0.6416, 0.8076, 0.9644], ["O", 0.3802, 0.3155, 0.8696], ["Ta", 0.8176, 0.1111, 0.8321], ["O", 0.5431, 0.1581, 0.7567], ["Ta", 0.6361, 0.1392, 0.9449], ["P", 0.4105, 0.8479, 0.9058], ["O", 0.1273, 0.5655, 0.8186], ["P", 0.8732, 0.0684, 0.7251], ["Ta", 0.8631, 0.3521, 0.656], ["O", 0.6073, 0.9905, 0.8267], ["O", 0.7329, 0.2479, 0.909], ["P", 0.8076, 0.7971, 0.7475], ["O", 0.4662, 0.1332, 0.8078], ["O", 0.0289, 0.0301, 0.6288], ["P", 0.6739, 0.6554, 0.6433], ["O", 0.2703, 0.1012, 0.9047], ["O", 0.7003, 0.3343, 0.6308], ["O", 0.9157, 0.9701, 0.7442], ["O", 0.0482, 0.117, 0.9187], ["O", 0.7927, 0.4121, 0.7337], ["O", 0.8159, 0.2747, 0.8093], ["O", 0.5954, 0.1788, 0.8624], ["Ta", 0.9331, 0.4378, 0.8302], ["O", 0.5316, 0.5275, 0.6293], ["O", 0.4634, 0.967, 0.63], ["Ta", 0.7362, 0.6362, 0.8143], ["Ta", 0.01, 0.2027, 0.8883], ["O", 0.8268, 0.0669, 0.8743], ["P", 0.2518, 0.5872, 0.7479], ["Ta", 0.1804, 0.5137, 0.9382], ["O", 0.5257, 0.7588, 0.6754], ["Ta", 0.4443, 0.9946, 0.8392], ["O", 0.5693, 0.4993, 0.7321], ["O", 0.149, 0.1769, 0.6728], ["O", 0.5145, 0.5168, 0.9644], ["O", 0.302, 0.0584, 0.8533], ["O", 0.6825, 0.7976, 0.6301], ["O", 0.1666, 0.8724, 0.9647], ["P", 0.1627, 0.1697, 0.6405], ["O", 0.1076, 0.5126, 0.7351], ["O", 0.4982, 0.9949, 0.9687], ["O", 0.0077, 0.4965, 0.6283], ["O", 0.0592, 0.3792, 0.908], ["P", 0.869, 0.6822, 0.9308], ["O", 0.3378, 0.6611, 0.9654], ["O", 0.5398, 0.0022, 0.7108], ["Ta", 0.1399, 0.0128, 0.9408], ["O", 0.4734, 0.0056, 0.917], ["O", 0.6418, 0.2953, 0.9643], ["O", 0.773, 0.2226, 0.6865]]}, "definitions": "The barrier for holes is the channel's valence edge less the insulator's, and that for electrons is the insulator's conduction edge less the channel's. By our own rule, the glass's valence edge passes over one filled level for every 20 anions, which in oxides usually puts it 0.2 to 0.7 eV under the highest, and with nitrogen can put it further. Its conduction edge passes over up to as many empty levels that are spread over fewer than ten atoms.", "run_times": ["r²SCAN and HSE06 on the channel's crystal (8 atoms): 8 s on 16 vCPUs (Intel Xeon).", "melt, quench and vibrations of the glass with PET-MAD, 6 runs (105 atoms): 805 to 1,474 s each on 4 vCPUs (AMD EPYC, Intel Xeon).", "r²SCAN relaxation of the glass in the DFT code, 6 runs (105 atoms): 225 to 546 s each on 16 vCPUs (AMD EPYC, Intel Xeon).", "levels of the glass in the DFT code, once with HSE06 and twice with dielectric-dependent PBE0, 6 runs (105 atoms): 241 to 330 s each on 16 vCPUs (AMD EPYC).", "melt and quench of the insulator on the channel with PET-MAD, 10 runs (278 atoms): 673 to 1,725 s each on 16 vCPUs (AMD EPYC, Intel Xeon).", "r²SCAN relaxation of the stack in the DFT code, 10 runs (374 atoms): 181 to 528 s each on 16 vCPUs (AMD EPYC, Intel Xeon)."]}